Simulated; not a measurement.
{"title": "CH₃F breaking its C–F bond, on bare Cu(100)", "sort": "an etchant's dissociation", "process": "chemical etching, by neutral molecules or atoms in a vacuum, with no ions, light or solvent", "equation": "the surface + CH₃F(g) → CH₃ (on 2 Cu) + F (on 2 Cu)", "notation": "A star marks an atom that is bound to the rest of the solid, a dot a dangling bond, and (g) one molecule or atom in the gas.", "surface": "bare Cu(100).", "molecules": ["CH₃F, fluoromethane"], "series": [{"series": "A molecule breaks one of its bonds on a bare surface (the surface: bare Cu(100))", "what_changes": "the etchant", "here": "CH₃F"}, {"series": "A molecule breaks one of its bonds on a bare surface (the etchant: CH₃F)", "what_changes": "the surface and its site", "here": "bare Cu(100)"}], "method": {"slab": "The slab was cut from the bulk crystal, with 4 atomic layers. The lowest 2 are held at the bulk's places. For this record DFT relaxed all but the 32 held atoms of the slab's 64 (Cu₆₄), in a periodic cell of 10.07 by 10.07 Å at 90° (1.01 nm²) that is 22.5 Å high.", "dft": "Plane-wave PAW DFT, with a cutoff of 570 eV (around which the plane waves fade out), a 4×4 mesh of k-points shifted from Γ by 0.5 and 0.5 of a step, Gaussian smearing of 0.2 eV and a dipole correction. Each gas is one molecule in a box, at the same cutoff. Structures were converged on r²SCAN+rVV10's own forces, to 0.03 eV/Å unless a doubt says otherwise, by our optimiser, in which a learned potential only chooses the next point. Each energy is then a single point with a search for lower electronic states, magnetic ones included. The values in rev-vdW-DF2 and RPBE are such single points on r²SCAN+rVV10's structures, and not those methods' own minima or saddles. RPBE has no dispersion term, so can put a state that dispersion binds, as it does a large adsorbed molecule, far too high.", "search": "Paths were searched with the potential PET-MAD (PET-MAD-S 1.6, learned from r²SCAN without spin), with D3(BJ) added. From 3 choices of reacting atoms it relaxed 105 poses with the bonds half made, tried to climb from 16 of them to saddles, and drove the bonds from 10 other starts, and found 25 paths, repeats included. The choices were of these sorts: with only F drawn to Cu; with F drawn to Cu and C to Cu. 7 of the lowest paths were then tried in DFT. The record gives one that runs downhill from the gas if there is one, and otherwise the lowest, preferring those without side reactions. Each saddle has a negative curvature in DFT, and was followed down on both sides. A lower path, or another reaction altogether, may exist. Any barrier between the gas and the path's start wasn't searched for in DFT. Beside those counts, a second search from 33 new starts, with another learned potential, offered DFT two further paths. The path that is given came from it. The lowest product was sought from poses of the whole gas, and then by 408 relaxations in another learned potential, with the fragments set down at random sites or as in like cases' products. DFT relaxed 4 of the forms that those searches gave. The times that are listed leave out those searches' runs on the potentials.", "zero_point_terms": "They are harmonic, from the vibrations of 7 atoms at and around the reacting bonds, with all the others held.", "warnings": "The optimiser's points go through the program's interface for dynamics, which can warn of a trajectory's energy whenever the search jumps to an unrelated structure. A real change of electronic state at a given structure shows against its single point, and is then listed as a doubt."}, "known_errors": ["This sort of step hasn't been checked against measurements. Where 17 saddles from the same search were set against experiments, mostly for small molecules on silicon and metals, r²SCAN+rVV10's energy from the gas was off by 0.38 eV on average (70% of their mean size), and too low in 16. In a related check of 14 measured bonds of H, O, Cl and I atoms to metals, r²SCAN+rVV10 overbound by a mean 12% (28% in the four with a halogen), where RPBE erred by 5%.", "In a random 44 steps with a whole barrier, a harder search from another seed moved that by a mean 0.04 eV (3%), and lowered no highest saddle by over 0.05 eV, but in two it found only a barrier 0.3 or 0.5 eV (5 or 48%) higher. Of eight with a partial or stray path, it lowered one by 1.05 eV (75% of those barriers' mean). Of 11 with no barrier, it gave a saddle in one. ", "Energies are electronic ones, extrapolated to no smearing, with no zero-point, thermal or entropy terms and no spin–orbit coupling. They hold for this slab and coverage, and the slab's size wasn't varied for this case."], "reacting_bonds": {"mechanism_searched": "One C–F bond parts. The halves were drawn towards open atoms of the surface, but are free to end anywhere, or to part further.", "site_and_mechanism": "with F drawn to Cu and C to Cu", "bonds_to_break": ["F69–C65"], "pairs_that_the_search_drew_together": ["Cu49–F69", "Cu50–C65"]}, "outcome": "One saddle was found on the path.", "values": [{"quantity": "barrier", "definition": "The energy of the saddle less that of the path's start.", "eV": {"r²SCAN+rVV10": 1.13, "rev-vdW-DF2": 1.17, "RPBE": 1.28}, "agreement": "The slab's 2 methods with dispersion span 0.04 eV, or 4% of r²SCAN+rVV10's value.", "zero_point_term_to_add_eV": {"r²SCAN+rVV10": -0.13}}, {"quantity": "saddle's energy from the gas", "definition": "The energy of the saddle less that of the reactants apart. It's negative where the saddle lies below the gas's level.", "eV": {"r²SCAN+rVV10": 0.82, "rev-vdW-DF2": 0.99, "RPBE": 1.47}, "agreement": "The slab's 2 methods with dispersion agree on the sign, and span 0.17 eV, or 21% of r²SCAN+rVV10's value. RPBE, without dispersion, has the same sign as r²SCAN+rVV10.", "zero_point_term_to_add_eV": {"r²SCAN+rVV10": -0.11}}, {"quantity": "reverse barrier", "definition": "The energy of the saddle less that of the path's end.", "eV": {"r²SCAN+rVV10": 1.96, "rev-vdW-DF2": 1.63, "RPBE": 1.45}, "agreement": "The slab's 2 methods with dispersion span 0.33 eV, or 17% of r²SCAN+rVV10's value.", "zero_point_term_to_add_eV": {"r²SCAN+rVV10": -0.01}}, {"quantity": "largest rise", "definition": "Each method's own largest rise from one state to a later one, between the reactants and the products, among the states that it calculated. In r²SCAN+rVV10 it's from the path's start to the saddle.", "eV": {"r²SCAN+rVV10": 1.13, "rev-vdW-DF2": 1.17, "RPBE": 1.47}, "agreement": "The slab's 2 methods with dispersion span 0.04 eV, or 4% of r²SCAN+rVV10's value.", "zero_point_term_to_add_eV": {"r²SCAN+rVV10": -0.13}}, {"quantity": "adsorption energy", "definition": "The energy of the path's start less that of the reactants apart. It's negative where the gas binds, before it reacts. Only places near the reacting sites were searched.", "eV": {"r²SCAN+rVV10": -0.31, "rev-vdW-DF2": -0.18, "RPBE": 0.19}, "agreement": "The slab's 2 methods with dispersion agree on the sign, and span 0.13 eV, or 42% of r²SCAN+rVV10's value. RPBE, without dispersion, has the opposite sign to r²SCAN+rVV10.", "zero_point_term_to_add_eV": {"r²SCAN+rVV10": 0.02}}, {"quantity": "reaction energy", "definition": "The energy of the path's end less that of the reactants apart. It's negative where the step releases energy. The product is the minimum in which this path ends, and may not be the lowest.", "eV": {"r²SCAN+rVV10": -1.14, "rev-vdW-DF2": -0.64, "RPBE": 0.02}, "agreement": "The slab's 2 methods with dispersion agree on the sign, and span 0.50 eV, or 44% of r²SCAN+rVV10's value.", "zero_point_term_to_add_eV": {"r²SCAN+rVV10": -0.1}}], "rate_constants": {"about": "log₁₀ of rates in s⁻¹ over one saddle at one site, by harmonic transition-state theory. Each takes its method's energies, and r²SCAN+rVV10's quantum vibrations of the atoms that the zero-point terms cover, with those under 50 cm⁻¹ raised to that. The spread is that of the methods with dispersion. It isn't the whole error, since tunnelling, other paths, anharmonic motion and the other atoms' entropy are left out. None is given where a barrier is too low for the theory, or from a molecule that the method binds by under 3kT. They haven't been checked against measurements, and aren't rates of growth or etching.", "tables": [{"of": "From the gas over the saddle. It's for a free site and an ideal gas at 1 Torr, and holds while adsorbed molecules mostly desorb again. None is given where they would mostly fill the site.", "rates": [{"celsius": 25, "log10_per_second": {"r²SCAN+rVV10": -9.4, "rev-vdW-DF2": -12.4, "RPBE": -20.4}, "spread_in_decades": 3.0}, {"celsius": 250, "log10_per_second": {"r²SCAN+rVV10": -3.7, "rev-vdW-DF2": -5.4, "RPBE": -10.0}, "spread_in_decades": 1.7}, {"celsius": 600, "log10_per_second": {"r²SCAN+rVV10": -0.4, "rev-vdW-DF2": -1.4, "RPBE": -4.1}, "spread_in_decades": 1.0}]}, {"of": "From the path's start over the saddle. The molecule can desorb instead, so this doesn't rank gases by how readily they react.", "rates": [{"celsius": 25, "log10_per_second": {"r²SCAN+rVV10": -4.5, "rev-vdW-DF2": -5.3, "RPBE": null}, "spread_in_decades": 0.8}, {"celsius": 250, "log10_per_second": {"r²SCAN+rVV10": 3.0, "rev-vdW-DF2": 2.5, "RPBE": null}, "spread_in_decades": 0.5}, {"celsius": 600, "log10_per_second": {"r²SCAN+rVV10": 7.1, "rev-vdW-DF2": null, "RPBE": null}}]}, {"of": "Backwards from the path's end over the saddle.", "rates": [{"celsius": 25, "log10_per_second": {"r²SCAN+rVV10": -19.8, "rev-vdW-DF2": -14.3, "RPBE": -11.3}, "spread_in_decades": 5.5}, {"celsius": 250, "log10_per_second": {"r²SCAN+rVV10": -5.4, "rev-vdW-DF2": -2.3, "RPBE": -0.6}, "spread_in_decades": 3.1}, {"celsius": 600, "log10_per_second": {"r²SCAN+rVV10": 2.2, "rev-vdW-DF2": 4.1, "RPBE": 5.2}, "spread_in_decades": 1.9}]}]}, "notes": ["A separate search over sites and conformers found no product of this equation alone that lies more than 0.05 eV below this path's."], "states": {"about": "All of these are r²SCAN+rVV10's, unless a key names another method. An atom's number is its place in the cell, and a bonded neighbour is any atom within about 1.3 times the sum of the covalent radii, which at a saddle can be a mere contact. Energies count from the surface before the step, with any arriving gas far away. An imaginary wavenumber is from DFT's curvature along a direction that the optimiser's model gave, so its size is a lower limit. Stiff vibrations are the harmonic ones above 1300 cm⁻¹, of the atoms around the reacting bonds alone. Atoms' moments are Hirshfeld's. Where a molecule has no bound empty level, its LUMO is a state of its box. A d band's centre is taken from 10 eV below the Fermi level to 5 eV above. The dipole is the whole cell's, and is positive where its positive end is on top.", "in_order": [{"state": "the surface before the step", "is": "a minimum", "bonded_neighbours_Å": {"Cu49": "8 Cu at 2.49 to 2.52", "Cu50": "8 Cu at 2.49 to 2.52"}, "bader_charges_e": {"Cu49": -0.02, "Cu50": -0.02}, "work_function_eV": 4.66, "d_band_centres_from_the_fermi_level_eV": {"Cu49": -2.52, "Cu50": -2.52}, "dipole_e_Å": 0.01}, {"state": "the arriving gas", "is": "a molecule of CH₃F", "lengths_Å": {"F69–C65": 1.39}, "stiff_vibrations_per_cm": [1481, 1491, 1491, 3025, 3110, 3112], "bonded_neighbours_Å": {"C65": "H67 1.09, H68 1.09, H66 1.09, F69 1.39", "F69": "C65 1.39"}, "bader_charges_e": {"C65": 0.62, "F69": -0.67}, "homo_lumo_gap_eV": {"r²SCAN+rVV10": 8.36}}, {"state": "the path's start", "is": "a minimum", "energy_eV": -0.31, "lengths_Å": {"F69–C65": 1.41, "Cu49–F69": 2.38, "Cu50–C65": 3.38}, "stiff_vibrations_per_cm": [1463, 1475, 1476, 3014, 3106, 3138], "bonded_neighbours_Å": {"Cu49": "8 Cu at 2.50 to 2.54", "Cu50": "8 Cu at 2.47 to 2.54", "C65": "H68 1.09, H67 1.09, H66 1.09, F69 1.41", "F69": "C65 1.41"}, "bader_charges_e": {"Cu49": 0.1, "Cu50": -0.03, "C65": 0.55, "F69": -0.69, "sum over the atoms from the gas": -0.04}, "work_function_eV": 4.11, "dipole_e_Å": 0.32}, {"state": "the saddle", "is": "a saddle", "energy_eV": 0.82, "lengths_Å": {"F69–C65": 1.98, "Cu49–F69": 2.04, "Cu50–C65": 3.65}, "imaginary_wavenumber_per_cm": 502, "stiff_vibrations_per_cm": [1405, 1409, 3108, 3277, 3297], "bonded_neighbours_Å": {"Cu49": "F69 2.04, 8 Cu at 2.48 to 2.63", "Cu50": "8 Cu at 2.46 to 2.56", "C65": "H68 1.08, H67 1.08, H66 1.08", "F69": "Cu61 2.04, Cu49 2.04"}, "bader_charges_e": {"Cu49": 0.2, "Cu50": -0.02, "C65": 0.07, "F69": -0.67, "sum over the atoms from the gas": -0.41}, "moments_muB": {"cell": 0.52, "Cu49": 0.0, "Cu50": 0.0, "C65": 0.4, "F69": 0.01}, "work_function_eV": 4.24, "dipole_e_Å": 0.24, "other_bonds_since_the_reactants": "Cu61–F69 formed"}, {"state": "the path's end", "is": "a minimum", "energy_eV": -1.14, "lengths_Å": {"F69–C65": 3.15, "Cu49–F69": 1.98, "Cu50–C65": 2.1}, "stiff_vibrations_per_cm": [1394, 1420, 2935, 2987, 3111], "bonded_neighbours_Å": {"Cu49": "F69 1.98, 8 Cu at 2.47 to 2.66", "Cu50": "C65 2.10, 8 Cu at 2.45 to 2.59", "C65": "H68 1.09, H66 1.10, H67 1.10, Cu62 2.09, Cu50 2.10", "F69": "Cu49 1.98, Cu61 1.98"}, "bader_charges_e": {"Cu49": 0.24, "Cu50": 0.17, "C65": -0.4, "F69": -0.73, "sum over the atoms from the gas": -1.04}, "work_function_eV": 4.69, "dipole_e_Å": -0.02, "other_bonds_since_the_reactants": "Cu61–F69 and Cu62–C65 formed"}]}, "structures": {"about": "Positions in Å of the reacting groups and the atoms that hold them, with the vacuum along +z. The minima and saddles are r²SCAN+rVV10's. The slab is periodic in its plane, so two bonded atoms may be printed a cell apart.", "the path's start": "Cu49 5.04 5.03 11.36; Cu50 5.03 7.57 11.30; Cu61 2.50 5.04 11.31; Cu62 2.52 7.55 11.31; C65 5.18 6.29 14.43; H66 4.53 7.06 14.01; H67 6.23 6.55 14.28; H68 4.96 6.12 15.48; F69 4.93 5.09 13.74", "the saddle": "Cu49 5.09 5.03 11.38; Cu50 5.05 7.59 11.30; Cu61 2.46 5.03 11.38; Cu62 2.51 7.59 11.30; C65 3.85 6.32 14.51; H66 2.98 6.91 14.28; H67 4.83 6.75 14.30; H68 3.77 5.51 15.22; F69 3.78 5.12 12.94", "the path's end": "Cu49 5.11 5.01 11.39; Cu50 5.00 7.59 11.41; Cu61 2.45 5.01 11.39; Cu62 2.55 7.59 11.42; C65 3.77 7.59 13.11; H66 2.94 8.20 13.51; H67 4.67 8.11 13.48; H68 3.73 6.59 13.55; F69 3.78 4.46 12.75"}, "run_times": ["search for the step's paths with the learned potential PET-MAD and D3(BJ) (69 atoms): 1,007 s on 16 vCPUs (AMD EPYC).", "starts for a second search with the learned potential PET-MAD and D3(BJ) (69 atoms): 217 s on 8 vCPUs (AMD EPYC).", "searches for saddles and their ends with a learned potential, and not DFT (69 atoms): 51 s on one shared H100.", "single points on a second search's paths with the learned potential PET-MAD and D3(BJ) (69 atoms): 50 s on 4 vCPUs (AMD EPYC).", "r²SCAN+rVV10 relaxation, with the learned potential PET-MAD choosing the steps, 6 runs (64 to 69 atoms): 100 to 948 s each on 16 vCPUs (AMD EPYC, AMD EPYC 9755, Intel Xeon 6975P-C).", "r²SCAN+rVV10 single point, with a search for lower electronic states, 9 runs (64 to 69 atoms): 557 to 1,379 s each on 16 vCPUs (AMD EPYC, AMD EPYC 9755, Intel Xeon, Intel Xeon Platinum 8488C).", "r²SCAN+rVV10 relaxation of a molecule in the DFT code, with the learned potential PET-MAD choosing the steps (5 atoms): 12 s on 8 vCPUs (AMD EPYC).", "r²SCAN+rVV10 single point of a molecule in the DFT code, with a search for lower electronic states (5 atoms): 22 s on 8 vCPUs (AMD EPYC).", "r²SCAN+rVV10 search for saddles and their ends in the DFT code, with the learned potential PET-MAD choosing the steps (69 atoms): 4,654 s on 16 vCPUs (AMD EPYC).", "r²SCAN+rVV10 search for saddles and their ends in the DFT code, with the learned potential PET-MAD choosing the steps (69 atoms): 6,416 s on 32 vCPUs (AMD EPYC).", "r²SCAN+rVV10 single point, with a search for lower electronic states, 3 runs (69 atoms): 267 to 290 s each on 32 vCPUs (AMD EPYC).", "rev-vdW-DF2 single point of a molecule in the DFT code, with a search for lower electronic states (5 atoms): 15 s on 8 vCPUs (AMD EPYC).", "RPBE single point of a molecule in the DFT code, with a search for lower electronic states (5 atoms): 9 s on 8 vCPUs (AMD EPYC).", "rev-vdW-DF2 single point, with a search for lower electronic states (64 atoms): 350 s on 16 vCPUs (AMD EPYC).", "RPBE single point, with a search for lower electronic states (64 atoms): 296 s on 16 vCPUs (AMD EPYC).", "rev-vdW-DF2 single points on 3 structures in the DFT code, with a search for lower electronic states (69 atoms): 954 s on 32 vCPUs (Intel Xeon).", "RPBE single points on 3 structures in the DFT code, with a search for lower electronic states (69 atoms): 539 s on 32 vCPUs (AMD EPYC).", "r²SCAN+rVV10 force constants by finite differences in the DFT code, 3 runs (64 to 69 atoms): 403 to 3,011 s each on 16 vCPUs (AMD EPYC, Intel Xeon).", "r²SCAN+rVV10 force constants by finite differences in the DFT code (5 atoms): 70 s on 8 vCPUs (AMD EPYC).", "r²SCAN+rVV10 force constants by finite differences in the DFT code (69 atoms): 1,643 s on 32 vCPUs (AMD EPYC)."]}